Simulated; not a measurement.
{"formula": "BaAl4Se7", "space_group": "Pc", "property": "an insulator's quasiparticle gap, as photoemission measures it", "method": {"name": "G₀W₀, starting from the crystal as relaxed in r²SCAN+rVV10", "program": "dft", "settings": {"start": "HSE06"}, "as_run": ["G₀W₀ from HSE06, by the DFT code, on the structure that r²SCAN+rVV10 relaxed in the DFT code, with the screening's full dependence on frequency and without spin–orbit coupling or phonons."], "by_quantity": ["band gap, least direct gap: G₀W₀ from HSE06"], "in_general": "One step of many-body perturbation theory corrects a starting functional's band edges for screened exchange and correlation. Excitons, phonons and spin–orbit coupling, which usually lower absorption edges, are left out. Started from r²SCAN it averaged 0.1 eV above 24 simple solids' measured gaps, and started from HSE06 0.3, scattering by 0.2. From r²SCAN, shallow filled d levels left gaps too narrow, by 1.4 eV in CuCl and 0.5 in ZnO, probably partly because our basis is incomplete. The DFT code calculates the quasiparticle levels. Our own scripts extrapolate them in plane waves and k-points, interpolate the corrections onto the crystal's denser bands, and for heavy atoms may estimate spin–orbit coupling from its effect in r²SCAN."}, "notes": ["G₀W₀ from HSE06, by the DFT code, on the structure that r²SCAN+rVV10 relaxed in the DFT code, with the screening's full dependence on frequency and without spin–orbit coupling or phonons."], "structure": {"cell": {"a": 7.652, "b": 6.523, "c": 14.704, "beta": 121.17}, "sites": [["Ba", "2a", 0, 0.1444, 0], ["Al", "2a", 0.0739, 0.3452, 0.3184], ["Al", "2a", 0.3296, 0.1345, 0.8209], ["Al", "2a", 0.559, 0.338, 0.3051], ["Al", "2a", 0.5652, 0.4882, 0.0445], ["Se", "2a", 0.0025, -0.0003, 0.2673], ["Se", "2a", 0.2393, 0.394, 0.5025], ["Se", "2a", 0.2402, 0.4791, 0.739], ["Se", "2a", 0.4703, 0.0125, 0.2253], ["Se", "2a", 0.5596, 0.1358, 0.0061], ["Se", "2a", 0.7481, 0.4745, 0.7401], ["Se", "2a", 0.7788, 0.3522, 0.4913]], "relaxed_in": "r²SCAN+rVV10", "starting_structure": "a measured one from the Crystallography Open Database"}, "values": {"band_gap_by_G₀W₀_from_HSE06_in_eV": 4.3, "least_direct_gap_by_G₀W₀_from_HSE06_in_eV": 4.3, "excess_of_the_least_direct_gap_over_the_band_gap_by_G₀W₀_from_HSE06_in_eV": 0}, "notes_on_the_results": {"notes": ["Band gap by G₀W₀: 4.30 eV, direct, at the zone-boundary point k = (0, 0.5, 0). Here k is in the reciprocal axes of the conventional cell.", "In HSE06, G₀W₀'s two edge states lie 3.33 eV apart. With bare exact exchange in place of HSE06's exchange and correlation they would lie 9.2 eV apart, so screening takes back 4.9 eV. The quasiparticles' weights Z are 0.80 at the top and 0.82 at the bottom.", "Convergence: 8 k-points, with the screening and the empty bands cut off at 100 eV, give an unconverged 4.01 eV. Extrapolating the mesh, from 4 and 8 points, changes that by +0.06 eV. Extrapolating the basis, by runs with harder PAW files and cutoffs of up to 260 eV on a coarser mesh, from r²SCAN, and by a remainder that is fitted to higher cutoffs in small cells, changes it by +0.23 eV. The numerical error is about ±0.08 eV, mostly from the basis.", "Spin–orbit coupling changes r²SCAN's gap by under 0.02 eV."], "on_the_method": {"caveats": ["The numerical error is about ±0.08 eV, mostly from the basis."], "uncertainty_of_the_calculation": {"band gap": "0.08 eV"}}}, "run_times": {"this_calculation": ["G₀W₀@HSE06 quasiparticle energies with their ground state (24 atoms, 4 k-points, 1,560 bands, 100 eV screening cutoff): 68 s on 16 vCPUs (AMD EPYC).", "G₀W₀@HSE06 quasiparticle energies with their ground state (24 atoms, 8 k-points, 1,560 bands, 100 eV screening cutoff): 1.8 min on 60 vCPUs (AMD EPYC).", "G₀W₀@r²SCAN quasiparticle energies with their ground state (24 atoms, 2 k-points, 1,560 bands, 100 eV screening cutoff): 40 s on 4 vCPUs (AMD EPYC).", "G₀W₀@r²SCAN quasiparticle energies with their ground state, 2 runs (24 atoms, 2 k-points): 23 s (1,700 bands, 105 eV screening cutoff) and 3.7 min (3,189 bands, 165 eV screening cutoff) on 16 vCPUs.", "G₀W₀@r²SCAN quasiparticle energies with their ground state (24 atoms, 2 k-points, 6,145 bands, 260 eV screening cutoff): 4.6 min on 60 vCPUs (AMD EPYC).", "r²SCAN+rVV10 single point with band energies (24 atoms, 18 k-points, bands at 1 k-point): 17 s on 4 vCPUs (AMD EPYC).", "r²SCAN single point (24 atoms, 18 k-points): 17 s on 4 vCPUs (AMD EPYC).", "r²SCAN single point (24 atoms, 64 k-points): 26 s on 16 vCPUs (AMD EPYC).", "r²SCAN single point with band energies (24 atoms, 18 k-points, bands at 55 k-points): 29 s on 16 vCPUs (AMD EPYC).", "r²SCAN single point with band energies (24 atoms, 18 k-points, bands at 5 k-points): 19 s on 4 vCPUs (AMD EPYC).", "r²SCAN+SOC single point with band energies (24 atoms, 18 k-points, with a search for the band edges over many further k-points): 47 s on 16 vCPUs (AMD EPYC).", "Together these used 8.3 vCPU-hours."]}}